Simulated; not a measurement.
{"formula": "SrLaZnRuO6", "space_group": "Pc", "property": "magnetic ordering temperature, exchange couplings and magnons", "method": {"name": "r²SCAN fit to collinear orders' energies, with a classical Monte Carlo", "program": "The DFT code and UppASD 6.0.2", "known_error": "On insulators in our tests, it came within a quarter of the measured ordering temperature for 8 of 17, and was mostly too high."}, "notes": ["These values belong to the calculated collinear order, which may well not be the real one, and another order would have others.", "The couplings are from the energies of collinear orders, with the relaxed crystal held. 21 runs were made, in cells of up to 40 atoms. The k-meshes have 16 to 36 points.", "The Curie–Weiss temperature is much rougher than an ordering temperature, and can have the wrong sign where couplings compete.", "A coupling's neighbours are the number of such pairs that an atom of its first site has, on average.", "With the same couplings, quantum spins S would have mean-field and Curie–Weiss temperatures (S + 1)/S times as large as these classical ones.", "The remaining notes are on the crystal's structure and ground state.", "r²SCAN can choose the wrong magnetic order, or give one to a crystal that really has none."], "caution": "Some of these results are doubtful; see the notes after them.", "values": {"neel_temperature_K": null, "mean_field_temperature_K": null, "curie_weiss_temperature_K": -98, "model_keeps_the_order": null, "magnon_bandwidth_meV": null, "mean_spins_with_what_they_induce_μB": {"Ru": 3.0}, "chief_couplings": [{"pair": "Ru–Ru", "distance_Å": 5.59, "neighbours": 10, "spins": "60% opposed", "J_meV": {"from": -2.35, "to": -1.44}}, {"pair": "Ru–Ru", "distance_Å": 5.62, "neighbours": 2, "spins": "opposed", "J_meV": -3.37}, {"pair": "Ru–Ru", "distance_Å": 7.92, "neighbours": 2, "spins": "parallel", "J_meV": -0.19}]}, "structure": {"cell": {"a": 5.588, "b": 5.617, "c": 9.661, "beta": 125.26}, "sites": [["Sr", "2a", 0, 0.2193, 0], ["La", "2a", 0.4882, 0.2883, 0.5012], ["Zn", "2a", 0.7449, 0.2446, 0.2506], ["Ru", "2a", 0.2448, 0.2488, 0.75], ["O", "2a", 0.0073, 0.4623, 0.7838], ["O", "2a", 0.0833, 0.0323, 0.2892], ["O", "2a", 0.42, 0.4791, 0.2128], ["O", "2a", 0.4849, 0.0457, 0.7101], ["O", "2a", 0.5497, 0.2673, 0.9919], ["O", "2a", 0.9237, 0.2389, 0.5072]], "relaxed_in": "r²SCAN", "starting_structure": "a calculated one from the Materials Project"}, "ground_state": {"method": "r²SCAN", "program": "dft", "energy_above_hull_meV_per_atom": 0, "magnetic_order": "antiferromagnetic"}, "notes_on_the_results": {"notes": ["They are fitted to E = −Σ J e·e over pairs of unit vectors, so a positive J favours parallel spins. There are 8 couplings, out to 7.9 Å, which take in those of longer bonds. Of the couplings, 1 is too small to tell from none, and taken as none. The fit misses the energies by 0.13 meV per spin, where those energies span 17 meV per spin. With only 7 of the couplings it misses by 0.21, so the others may be standing in for something else, and the results are rough.", "All of one atom's couplings add up to: Ru +9.35 meV. In such a sum each counts as positive where it favours this order. In the model, parallel spins lie 17 meV per spin above this order, with the structure held.", "Cooled in UppASD, the model ends in a spiral or canted state, 0.06 meV per spin below this order. That gain is 1.3% of the cooled state's energy. In that state the Ru–Ru pairs at 5.59 Å that are parallel in this order have a mean cosine of +0.17, and the Ru–Ru pairs at 5.59 Å that are opposed in this order have a mean cosine of −0.43. The gain is under twice what the fit misses its own energies by, so it doesn't show which state is really lower.", "In a classical Monte Carlo (UppASD) the cooled state orders at 13 K, against 36 K in mean field. Since that state isn't the collinear order that was calculated, neither of its temperatures is given as a value.", "The remaining notes are on the crystal's structure and ground state.", "Without a U, the gap in r²SCAN of a compound with moments on an open d shell can be several times too narrow.", "The ground state leaves out spin–orbit coupling, which is strong on Ru, and can change or remove the moments, and with them the order and any gap."]}, "run_times": {"this_property": ["r²SCAN single point, 20 runs (spin-polarised): from 12 s (20 atoms, 36 k-points) to 34 s (40 atoms, 16 k-points) on 16 vCPUs (AMD EPYC), summing to 6.7 min.", "r²SCAN single point (20 atoms, 36 k-points, spin-polarised): 36 s on 4 vCPUs (AMD EPYC).", "UppASD, classical Heisenberg Monte Carlo temperature scan with the model's ground state (4 spins and 28 couplings per cell, supercells of some thousands of spins): 51 s on 16 vCPUs (AMD EPYC).", "Together these used 2.0 vCPU-hours."]}}